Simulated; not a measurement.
{"formula": "CoSe", "space_group": "P4/nmm", "property": "a calculation that gave no result", "of": {"calculation": "the vibrations' shifts with pressure"}, "method": {"name": "the vibrations' shifts with pressure, for the crystal as relaxed in r²SCAN+rVV10", "program": "dft"}, "notes": ["The remaining notes are on the crystal's structure and ground state.", "Without a U, r²SCAN+rVV10 can turn an insulating sulfide or selenide with moments into a metal, as r²SCAN did GaV₄S₈ in our tests, though most such metals had no gap in HSE06 either.", "r²SCAN+rVV10 can give a metal moments that are too large, or that the real one lacks, and can choose the wrong order.", "r²SCAN puts the magnetic metals Cr, Fe and Co too low in energy beside many of their compounds, so this crystal's energy above the hull may be too high."], "caution": "The crystal's structure or ground state is in some doubt; see the notes after the results.", "structure": {"origin_choice": 2, "cell": {"a": 3.672, "c": 5.452}, "sites": [["Co", "2a", 0.75, 0.25, 0], ["Se", "2c", 0.25, 0.25, 0.2668]], "relaxed_in": "r²SCAN+rVV10", "starting_structure": "a calculated one from the Open Quantum Materials Database"}, "ground_state": {"method": "r²SCAN+rVV10", "program": "dft", "energy_above_hull_meV_per_atom": 106, "magnetic_order": "antiferromagnetic"}, "notes_on_the_results": {"notes": ["The force constants of the relaxed, squeezed and stretched cells couldn't all be had. The electrons, or their response, did not reach self-consistency.", "The remaining notes are on the crystal's structure and ground state.", "Another structure of this formula, one built by analogy with a form of MnSe, in space group F-43m, lies 73 meV per atom below the crystal.", "Another structure of this formula, one from the Materials Project in space group P6_3/mmc, lies 39 meV per atom below the crystal."]}, "run_times": {"this_calculation": ["r²SCAN+rVV10 relaxation in a fixed cell, 6 runs (8 atoms, 600 k-points, spin-polarised): from 14 s (1 step) to 23 s (3 steps) on 16 vCPUs (AMD EPYC), summing to 1.8 min.", "r²SCAN+rVV10 finite-difference Γ-point phonons with their ground state, 2 runs (8 atoms, 600 k-points, spin-polarised): 19 to 23 min each on 16 vCPUs (AMD EPYC).", "r²SCAN+rVV10 finite-difference Γ-point phonons with their ground state, with its SCF unconverged, 2 runs (8 atoms, 600 k-points, spin-polarised): 12 to 24 min each on 16 vCPUs (AMD EPYC).", "Together these used 21 vCPU-hours."]}}